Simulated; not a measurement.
{"formula": "CrP4", "space_group": "C2/c", "property": "sound speeds, the Debye temperature, and rough estimates of the thermal conductivity", "method": {"name": "Christoffel's equation for sound, starting from the crystal as relaxed in PBE+U (U = 2.8 eV on Cr)", "program": "dft", "run_in": "PBE+U", "by_quantity": ["Debye temperature, longitudinal speed of sound, transverse speed of sound: PBE+U, from the elastic constants"], "in_general": "The elastic constants, from strained cells in the ground state's own method, give the speeds and the Debye temperature. Cahill's model gives the conductivity of a glass, and Slack's formula a rough one for the crystal, with no scattering calculated and the anharmonicity guessed from Poisson's ratio. In our test on 51 measured crystals, with r²SCAN's elastic constants, Slack's was typically off by a factor of 2.6, either way. The ground state's own program gives the stresses. Our own scripts fit the elastic constants to them, and apply the published formulas."}, "structure": {"cell": {"a": 5.229, "b": 11.016, "c": 6.12, "beta": 112.27}, "sites": [["Cr", "4e", 0, 0.0776, 0.25], ["P", "8f", 0.2272, 0.2659, 0.8135], ["P", "8f", 0.2279, 0.4202, 0.3166]], "relaxed_in": "PBE+U (U = 2.8 eV on Cr)", "starting_structure": "a calculated one from the Materials Project"}, "values": {"longitudinal_sound_speed_of_a_polycrystal_in_km/s": 7.31, "shear_sound_speed_of_a_polycrystal_in_km/s": 4.5, "Debye_mean_of_the_sound_speeds_in_km/s": 4.84, "highest_sound_speed_in_any_direction_in_km/s": 8.72, "lowest_sound_speed_in_any_direction_in_km/s": 3.08, "acoustic_impedance_of_a_polycrystal_in_MRayl": 26.2, "Debye_temperature_from_the_elastic_constants_in_K": 568, "least_lattice_thermal_conductivity_at_300_K_by_Cahill's_model_in_W/(m_K)": 1.15, "lattice_thermal_conductivity_at_300_K_by_Slack's_formula_in_W/(m_K)": 24.0}, "notes_on_the_results": {"notes": ["Sound, from the elastic constants by the DFT code's PBE+U: in a polycrystal 7.31 km/s lengthwise and 4.50 in shear, from a bulk modulus of 95.0 GPa, a shear modulus of 72.4 GPa and a density of 3.58 g/cm³. Its acoustic impedance is 26.2 MRayl.", "The three waves' speeds in km/s are 8.42, 5.82 and 3.98 along a; 7.93, 5.82 and 3.08 along b; 6.68, 4.67 and 3.53 along c. Over all directions they range from 3.08 to 8.72.", "Debye temperature: 568 K, from a mean speed of 4.84 km/s, which is over the single crystal's directions and weights the slowest waves most.", "Cahill's model gives 1.15 W/(m K) at 300 K for the conductivity that its lattice would have as a glass, which is roughly the least that it could have.", "Slack's formula gives 24 W/(m K) at 300 K, for 10 atoms in the primitive cell and a Grüneisen parameter of 1.27, which is only guessed from Poisson's ratio, 0.20. No scattering of phonons was calculated."]}, "run_times": {"this_calculation": ["PBE+U relaxation in a fixed cell for the elastic constants, 9 runs (20 atoms, 180 k-points, spin-polarised): from 20 s to 91 s (both of those: 4 steps) on 16 vCPUs, summing to 7.1 min."]}}